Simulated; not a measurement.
{"formula": "NiTiAsO6", "space_group": "P-31c", "property": "band gap and magnetic moments under pressure", "method": {"name": "r²SCAN+U (U = 2.4 eV on Ni and 1.4 eV on Ti), from cells of slightly less and more volume with the shape and atoms relaxed, at 0 K", "program": "dft", "known_error": "In our tests of r²SCAN on nine mostly stiff crystals without moments, the gap's dE/d ln V was on average 1.0 eV from the measured one and its dE/dP 7 meV per GPa, though a soft crystal's error per GPa can be many times that, and those tests say nothing of a magnet's slopes."}, "notes": ["The remaining notes are on the crystal's structure and ground state.", "In our tests on oxides, the gap in r²SCAN with a U missed measured ones by 0.5 eV on average, and was about as often too wide as too narrow.", "r²SCAN+U can choose the wrong magnetic order, or give one to a crystal that really has none."], "caution": "The crystal's structure or ground state is in some doubt; see the notes after the results.", "structure": {"cell": {"a": 4.959, "c": 8.515}, "sites": [["Ni", "2b", 0, 0, 0], ["Ti", "2c", "1/3", "2/3", 0.25], ["As", "2d", "2/3", "1/3", 0.25], ["O", "12i", 0.0194, 0.3619, 0.6326]], "relaxed_in": "r²SCAN+U (U = 2.4 eV on Ni and 1.4 eV on Ti)", "starting_structure": "a calculated one from the Alexandria database"}, "values": {"gap_slope_with_pressure_meV_per_GPa": -14.1, "gap_slope_with_log_volume_eV": 2.18, "least_direct_gap_slope_with_log_volume_eV": 2.44, "log_moment_slope_with_log_volume": 0.28, "hydrostatic_bulk_modulus_GPa": 154}, "ground_state": {"method": "r²SCAN+U", "program": "dft", "energy_above_hull_meV_per_atom": 169, "band_gap_eV": 0.16, "magnetic_order": "antiferromagnetic", "kind_of_order_is_decided_in_this_method": false}, "notes_on_the_results": {"notes": ["With 1% less and more volume (steps of 0.01 in ln V), and the shape and atoms relaxed, in the same magnetic order, the pressure changes by +1.58 and −1.50 GPa, which is a bulk modulus of 154 GPa. Each 1% of volume changes a by 0.23% and c by 0.54%.", "The r²SCAN+U gap changes by −22 meV when squeezed and by +21 meV when stretched, so dE/d ln V is 2.18 eV and dE/dP is −14.1 meV per GPa.", "The least direct gap changes by −25 meV when squeezed and by +24 meV when stretched, so its dE/d ln V is 2.44 eV and its dE/dP is −15.8 meV per GPa.", "The integral of the spin density's size, which is 0.34 μB per atom, changes by −0.29% when squeezed and by +0.27% when stretched, so d ln m/d ln V is 0.28.", "The remaining notes are on the crystal's structure and ground state.", "The magnetic order is undecided, since the runs disagree on how the lowest states rank.", "In its magnetic order, a distortion strains the crystal by up to 2.2% and shifts atoms by up to 0.07 Å, which is averaged out in the structure that is given."]}, "run_times": {"this_property": ["r²SCAN+U relaxation in a fixed cell, 7 runs (36 atoms, 108 k-points, spin-polarised): from 60 s (4 steps) to 3.1 min (6 steps) on 16 vCPUs, summing to 14 min.", "r²SCAN+U single point with band energies, 3 runs (36 atoms, 108 k-points, spin-polarised): from 49 s (bands at 140 k-points) to 98 s (bands at 127 k-points) on 16 vCPUs, summing to 3.5 min.", "Together these used 4.7 vCPU-hours."]}}